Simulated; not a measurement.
{"formula": "InAl2P3", "space_group": "Cc", "property": "point defect", "of": {"defect": "O on P's site", "site": ["P", "4a", 0.137, 0.093, 0.3906]}, "method": {"name": "HSE06 supercell at one k-point, with the atoms held where r²SCAN left them after a search in PBEsol, and corrected for its size", "program": "VASP 6.6.1, with our DFT code for the band gap and the permittivities, and pydefect 0.10.1 for the correction", "known_error": "Twenty donors' levels were 0.13 eV from measured ones on average, but the eight deeper than 0.1 eV were 0.3 off and the worst 1.2."}, "notes": ["Only the nearest neighbours are listed, so longer bonds may be left out.", "The remaining notes are on the crystal's structure and ground state.", "The gap in r²SCAN is typically 20 to 30% too narrow, by our tests."], "values": {"host_band_gap_eV": 2.32, "stable_charges": [1, -1], "transition_levels": [{"charges": "+1/-1", "above_valence_band_eV": 1.33, "below_conduction_band_eV": 0.99}]}, "structure": {"cell": {"a": 6.87, "b": 11.917, "c": 6.865, "beta": 109.34}, "sites": [["In", "4a", 0, 0.0863, 0], ["Al", "4a", 0.0002, 0.4172, 1], ["Al", "4a", 0.0007, 0.2535, 0.5006], ["P", "4a", 0.1067, 0.4179, 0.3672], ["P", "4a", 0.1331, 0.2609, 0.869], ["P", "4a", 0.137, 0.093, 0.3906]], "relaxed_in": "r²SCAN", "starting_structure": "a calculated one from the Alexandria database"}, "ground_state": {"method": "r²SCAN", "program": "our DFT code", "energy_above_hull_meV_per_atom": 3, "magnetic_order": "none"}, "notes_on_the_results": {"notes": ["Charges from +1 to −3 were calculated, in a supercell of 48 atoms whose images lie 10.5 Å apart. There, at one mean-value k-point, away from Γ, VASP relaxed 21 defect structures with PBEsol, and then, with r²SCAN, the best at each charge that the defect held. A relaxation stops, often at its first step in the second functional, once it is predicted to gain under 4 meV more in the first or 8 meV in the second, and that gain is counted. One that runs out of steps may have up to 50 meV left. The size correction (after Kumagai and Oba) uses a static permittivity of 10.4 to 10.5 by axis. Of three sites it is on the one that is lowest at a charge of +1, by 0.14 and 0.20 eV in PBEsol. Its other charges were started only there, and on another site its levels may differ.", "VASP then ran HSE06 on four of the defect's structures and on the perfect cell, with the atoms held. Those are the states that were stable in r²SCAN or might become so, and the hybrid hasn't tested any other charge. The valence-band top is the perfect cell's highest level, moved by r²SCAN's step from its k-point to the true top, and the gap of 2.3 eV is HSE06's by our DFT code.", "As the Fermi level rises through the gap, the defect's charge goes from +1 to −1. (+1/−1) lies 1.33 eV above the valence-band top and 0.99 eV below the conduction-band bottom. It takes more than one electron at once (negative U), and there the charge 0 lies 0.11 eV higher.", "Counting from the valence-band top, the study from r²SCAN's energies, in the same gap, has (+1/−1) at 1.32 eV.", "At a charge of +1, it has 2 Al at 1.85 Å and 1 In at 2.70 Å, where P had 2 Al at 2.36 Å and 2 In at 2.54 Å (of which 1 In is now 3.02 Å away), and lies 0.3 Å off the site. At a charge of −1, it has 2 Al at 1.76 Å, where P had 2 Al at 2.36 Å and 2 In at 2.54 Å (of which 2 In are now 2.81 to 3.01 Å away), and lies 0.9 Å off the site."]}, "run_times": {"this_property": ["Our DFT code, r²SCAN single point (12 atoms, 36 k-points): 9 s on 4 vCPUs (Intel Xeon 6975P-C).", "Our DFT code, HSE06 single point (12 atoms, 36 k-points): 42 s on 16 vCPUs (AMD EPYC).", "Our DFT code, r²SCAN single point with band energies (12 atoms, 80 k-points, bands at 4 k-points): 13 s on 4 vCPUs (Intel Xeon Platinum 8375C).", "Our DFT code, r²SCAN DFPT Γ-point phonons, permittivity and Born charges with their ground state (12 atoms, 4×4×4 k-mesh, 6×6×6 k-mesh for the density and further k-points of its own for the field's response): 7 s on one H100 GPU.", "pydefect, finite-size charge corrections, 25 runs: 2 to 3 s each on 4 vCPUs, summing to 52 s.", "Its runs, timed or not, include those on the perfect crystal, and the semilocal search for the defect's structures."]}}